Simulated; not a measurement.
{"formula": "RhAgSn4", "space_group": "I4/mcm", "property": "electric field gradients and quadrupole couplings", "method": {"name": "r²SCAN", "program": "dft", "known_error": "In our tests on 74 crystals, 83 quadrupole couplings of various elements lay typically 10% from the measured ones, and within 25% four times in five, though small ones can be far off."}, "notes": ["The gradients are for atoms at rest. Vzz is the tensor's principal value of largest size.", "Spin–orbit coupling is left out, which can move the gradients at and beside Sn. In our tests it moved some heavy elements' by next to nothing, and Bi's in Bi₂Se₃ by over half.", "The remaining notes are on the crystal's structure and ground state.", "r²SCAN puts grey tin, the reference for Sn, about 0.1 eV per atom too far below white tin, the metal (against the real difference in Mehl et al., arXiv:2010.07168). So a metal's formation energy can be about 0.1 eV too high for each Sn atom, as our fit to measured intermetallics also finds, with a wide scatter. That changes its energy above the hull only where elemental Sn is a competing phase."], "caution": "Some of these results are doubtful; see the notes after them.", "values": {"sites": {"Rh": {"Vzz_1e21_V_per_m2": -2.66, "asymmetry": 0.0}, "Ag": {"Vzz_1e21_V_per_m2": -7.67, "asymmetry": 0.0, "Vzz_axis": "along c (towards a neighbouring Rh)"}, "Sn": {"Vzz_1e21_V_per_m2": 6.92, "asymmetry": 0.61}}}, "structure": {"cell": {"a": 6.712, "c": 11.57}, "sites": [["Rh", "4a", 0, 0, 0.25], ["Ag", "4c", 0, 0, 0], ["Sn", "16l", 0.1575, 0.6575, 0.1384]], "relaxed_in": "r²SCAN", "starting_structure": "a calculated one, made by putting other elements into a structure from the Materials Project or the Crystallography Open Database and relaxing it with the learned potential PET-OMat"}, "ground_state": {"method": "r²SCAN", "program": "dft", "energy_above_hull_meV_per_atom": 75, "magnetic_order": "none"}, "notes_on_the_results": {"notes": ["By Löwdin's projections, Ag's d orbitals hold 9.80 electrons, and dxy + dx²−y² − (dxz + dyz)/2 − dz² is 0.00, with z along the axis of Vzz. These counts move charge from anions to cations, so they compare only between sites with like neighbours, and to about 0.03 electron. A positive imbalance makes Vzz more positive, but uneven p orbitals, which aren't counted, often outweigh it.", "At Rh and Sn, a coarser mesh of k-points may change the gradient by up to a quarter, or by 0.04 × 10²¹ V/m² where it is small."]}, "run_times": {"this_property": ["r²SCAN single point with electric field gradients (12 atoms, 800 k-points): 12 s on 16 vCPUs (AMD EPYC).", "r²SCAN single point with electric field gradients (12 atoms, 432 k-points): 26 s on 4 vCPUs (AMD EPYC).", "r²SCAN single point (12 atoms, 432 k-points): 34 s on 4 vCPUs (AMD EPYC).", "Together these used 7.2 vCPU-minutes."]}}